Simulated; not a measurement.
{"step": "CH3CCHCH* → CH2CCHCH* + H*", "face": "PtSi(011)", "about": "Part of a network of reactions for the thermal atomic layer deposition of PtSi on itself. The slab was cut from the crystal at rev-vdW-DF2's lattice (a = 5.657, b = 3.626, c = 5.967 Å), and is 8.2 Å thick, with its lowest 50% of atoms held and Si outermost. In rev-vdW-DF2 it had the lowest surface energy of 37 endings of 9 low-index faces that aren't polar, each in its smallest cell, at chemical potentials midway between those of the film's equilibria with its two neighbouring solids. In rev-vdW-DF2's tests of this slab with Cl, CO and an adatom, a finer k-mesh than the energies' moved an energy of adsorption by up to 0.02 eV (1.4%), and more held layers by 0.11 eV (9.7%), where the percentages are of those energies' mean size.", "method": "Plane-wave PAW DFT in our DFT code. rev-vdW-DF2 made the structures and vibrations, from starts that learned potentials proposed, and r²SCAN+rVV10, optB88-vdW and RPBE are single points on those structures. optB88-vdW is close kin to rev-vdW-DF2, so their agreement shows little, and RPBE has no dispersion, so it binds large fragments too weakly. A star marks what is adsorbed. Each fragment is alone in its cell on a clean face, where a film that grows is crowded and rough. Energies are electronic, with no zero-point energy unless they say so. The slab is Pt48Si48, with its lowest 48 atoms held, in a cell of 1.58 nm² by 25 Å, with a dipole correction. Its k-mesh is 2×2 shifted for structures and 2×2 shifted for energies, which are extrapolated from a Gaussian smearing of 0.2 eV. Each energy had a search for lower electronic states. rev-vdW-DF2's also tested for a magnet, and the other methods have spin only where it found one. Wavenumbers are with the slab held still, so by the reduced mass the stretch of a bond to one of its atoms is too low, by up to about half where that atom is much the lighter. Reactants and products are each at their lowest found, and apart, from runs that aren't among those timed here. Atoms count as bonded within 1.22 times the sum of their covalent radii plus 0.1 Å, and hollows of different stacking aren't told apart.", "search": "The learned potential PET-MAD began 18 scans and 40 guesses with the bonds half made, and refined the lowest, which it also tried at 24 other places. Another learned potential climbed from 32 copies of the lowest tops. DFT tried 4 of the lowest paths, and a lower one may exist. Moves between sites and conformers are taken to be faster than the step. One calculator jumped between all these structures, which is the likely cause of any warning on its trajectory's energy.", "known_errors": ["Against 15 barriers of small molecules on Ru, Rh, Ir and NiAl, derived from measurements (three are those of functionals that match molecular beams, one of them RPBE), the mean absolute error was 0.41 eV (46% of the mean size) in rev-vdW-DF2, 0.50 (55%) in r²SCAN+rVV10, 0.35 (39%) in optB88-vdW and 0.16 (18%) in RPBE. On average rev-vdW-DF2 put the 7 from the gas 0.56 eV (77%) too low, the 5 splittings on the surface 0.29 eV (31%) too low and the 3 recombinations 0.28 eV (22%) too high. In rev-vdW-DF2, 29 differences between them of over 0.2 eV (0.87 on average) were 58% off, and 86% had the right sign. So rev-vdW-DF2 missed our pass mark (0.2 eV and 25%, with differences under 50% off and 85% right in sign). RPBE met it. Trends between faces are barely tested. No measured case had a halogen, a precursor or a large ligand, or was on Mo or a silicide.", "A random 162 steps were searched again on PET-MAD alone, about three times as hard and from another seed. In rev-vdW-DF2 its top was over 0.1 eV lower (about 14% of a typical barrier) in 24, and that much higher in 11. Only 10 of the lower ones were converged saddles that lead to the products, and those were at most 0.5 eV lower.", "As a test of the program alone, VASP made r²SCAN+rVV10 single points on the same structures for 1099 steps of smaller fragments without spin. Its barriers differed from our DFT code's by a mean 0.004 eV (0.6% of their mean size), and by at most 0.03."], "outcome": "The top is a saddle that was converged on DFT's forces, with a negative curvature along its mode. DFT relaxations from its two sides gave the structures before and after it. Those could stop at 0.05 eV/Å, so either may be a shelf and no true minimum.", "top_above_the_reactants_eV": {"rev-vdW-DF2": 1.14, "r²SCAN+rVV10": 1.23, "optB88-vdW": 1.12, "RPBE": 1.29, "range": "0.17 eV, 14% of their mean size (0.11 eV without RPBE)"}, "reaction_energy_eV": {"rev-vdW-DF2": -0.12, "r²SCAN+rVV10": -0.25, "optB88-vdW": -0.19, "RPBE": -0.23, "range": "0.13 eV, 66% of their mean size (0.13 eV without RPBE)", "signs": "agree"}, "rates": {"about": "By transition-state theory, at kT/h over the highest in free energy of the top and the two sides, with no tunnelling, diffusion or count of equivalent paths. Where two fragments meet, a constant is per site, and is to be multiplied by both coverages. The adsorbate's atoms vibrate harmonically on a rigid slab, with imaginary modes and those under 50 cm⁻¹ raised to that, which understates the entropy of what is loosely bound.", "°C": [200, 300, 400], "forward": {"rev-vdW-DF2_zero_point_change_to_the_top_eV": -0.17, "rev-vdW-DF2_prefactor_over_the_top_at_300_°C_per_s": "2.2e+12", "log10_rate_constant_per_s": {"rev-vdW-DF2": [1.9, 3.8, 5.1], "r²SCAN+rVV10": [1.0, 3.1, 4.5], "optB88-vdW": [2.2, 4.0, 5.3], "RPBE": [0.4, 2.5, 4.0], "range": [1.8, 1.5, 1.3], "range_without_RPBE": [1.2, 0.9, 0.8]}}, "backward": {"rev-vdW-DF2_zero_point_change_to_the_top_eV": -0.08, "rev-vdW-DF2_prefactor_over_the_top_at_300_°C_per_s": "1.9e+12", "log10_rate_constant_per_s": {"rev-vdW-DF2": [-0.3, 1.9, 3.5], "r²SCAN+rVV10": [-2.6, 0.0, 1.9], "optB88-vdW": [-0.8, 1.5, 3.1], "RPBE": [-3.1, -0.4, 1.5], "range": [2.8, 2.3, 2.0], "range_without_RPBE": [2.3, 1.9, 1.6]}}}, "in_rev-vdW-DF2": {"apart": {"CH3CCHCH*": "C to 1 Pt and 1 Si; C to 1 Si", "CH2CCHCH*": "C to 1 Si (×2)", "H*": "H to 1 Si"}, "along_the_path": {"before": {"eV_against_the_top_on_the_structures_mesh": -1.13, "parting_C6–H8_Å": 1.1, "bonded": "C to 1 Pt and 1 Si; C to 1 Si"}, "top": {"eV_against_the_top_on_the_structures_mesh": 0.0, "parting_C6–H8_Å": 1.59, "bonded": "C to 1 Si (×2); H to 1 Pt"}, "after": {"eV_against_the_top_on_the_structures_mesh": -0.4, "parting_C6–H8_Å": 3.51, "bonded": "C to 1 Si (×2); H to 1 Pt"}}, "at_the_top": {"bonds_to_the_slab_Å": {"C1–Si(s)": [1.86], "C5–Si(s)": [1.88], "H8–Pt(s)": [1.78]}, "own_bonds_Å": {"C1–H2": 1.09, "C1–C3": 1.37, "C3–H4": 1.1, "C3–C5": 1.46, "C5–C6": 1.39, "C6–H7": 1.09, "C6–H9": 1.1}, "bader_charge_e": -1.3, "bader_charges_e": {"C1": -0.74, "H2": 0.04, "C3": -0.01, "H4": 0.03, "C5": -0.68, "C6": -0.06, "H7": 0.05, "H8": 0.02, "H9": 0.04}, "work_function_eV": {"clean": 5.07, "with_it": 4.71}, "d_band_centre_of_the_bonded_atoms_when_clean_eV": -3.52, "largest_move_of_a_slab_atom_Å": 0.25, "wavenumbers_cm-1": "784i 107 176 256 302 335 426 438 547 596 641 705 785 904 925 968 1099 1131 1213 1302 1344 1453 1477 2981 2994 3041 3081", "structure_Å": "C1 0.00 0.00 1.73; H2 0.05 0.81 2.47; C3 0.07 -1.28 2.20; H4 0.24 -1.39 3.28; C5 -0.04 -2.56 1.51; C6 0.80 -3.62 1.86; H7 0.56 -4.64 1.56; H8 1.95 -3.59 0.76; H9 1.45 -3.52 2.75; Si(s) 0.09 0.43 -0.07; Si(s) -1.03 -2.76 -0.08; Pt(s) 2.93 -3.68 -0.72"}}, "run_times": ["a search for a fragment's poses with the learned potential PET-MAD (105 atoms): 864 s on 16 vCPUs (AMD EPYC).", "a search for a step's saddles with the learned potential PET-MAD (105 atoms): 678 s on 16 vCPUs (AMD EPYC).", "rev-vdW-DF2 search for a saddle and its ends in our DFT code, with the learned potential PET-MAD choosing the steps, 2 runs (105 atoms): 715 to 963 s each on 16 vCPUs (AMD EPYC).", "rev-vdW-DF2 relaxation of a slab in our DFT code (96 atoms): 43 s on 16 vCPUs (AMD EPYC).", "rev-vdW-DF2 single point on a slab in our DFT code, with a search for lower electronic states, 3 runs (96 to 105 atoms): 25 to 1,155 s each on 16 vCPUs (AMD EPYC, Intel Xeon).", "r²SCAN+rVV10 single point on a slab in our DFT code, with a search for lower electronic states, 2 runs (96 to 105 atoms): 137 to 421 s each on 16 vCPUs (AMD EPYC, Intel Xeon).", "optB88-vdW single point on a slab in our DFT code, with a search for lower electronic states, 2 runs (96 to 105 atoms): 42 to 73 s each on 16 vCPUs (AMD EPYC, Intel Xeon).", "RPBE single point on a slab in our DFT code, with a search for lower electronic states, 2 runs (96 to 105 atoms): 25 to 99 s each on 16 vCPUs (AMD EPYC, Intel Xeon).", "searches for saddles and their ends with a learned potential, and not DFT (105 atoms): 7 s on one shared H100.", "rev-vdW-DF2 force constants of an adsorbate by finite differences in our DFT code, 2 runs (105 atoms): 756 to 2,541 s each on 16 vCPUs (AMD EPYC, Intel Xeon)."]}